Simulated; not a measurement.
{"formula": "Sc2Ni4Pd2B", "space_group": "P4/mmm", "property": "electric field gradients and quadrupole couplings", "method": {"name": "r²SCAN", "program": "our DFT code", "known_error": "In our tests on 74 crystals, 83 quadrupole couplings of various elements lay typically 10% from the measured ones, and within 25% four times in five, though small ones can be far off."}, "notes": ["The gradients are for atoms at rest. Vzz is the tensor's principal value of largest size. A coupling is the size of eQVzz/h, for the isotope's tabulated quadrupole moment Q (Stone, IAEA, INDC(NDS)-0833, 2021). A site's number counts its element's sites in the structure's order.", "The gradient at Pd is what is left of large parts that cancel. In our repeats of gradients over 0.3 × 10²¹ V/m² that passed our other checks, our DFT code's and VASP's sizes differed by over a quarter at 3 of 36 sites of Pd and 12 of 55 of Pt."], "caution": "Some of these results are doubtful; see the notes after them.", "structure": {"cell": {"a": 3.927, "c": 7.504}, "sites": [["Sc", "2g", 0, 0, 0.2546], ["Ni", "2e", 0, 0.5, 0.5], ["Ni", "2h", 0.5, 0.5, 0.2459], ["Pd", "2f", 0, 0.5, 0], ["B", "1d", 0.5, 0.5, 0.5]], "relaxed_in": "r²SCAN", "starting_structure": "a calculated one, made by putting other elements into a structure from the Materials Project or the Crystallography Open Database and relaxing it with the learned potential PET-OMat"}, "values": {"sites": {"Sc": {"Vzz_1e21_V_per_m2": 0.42, "asymmetry": 0.0, "isotope": "45Sc", "quadrupole_coupling_size_MHz": 2.25, "highest_NQR_line_MHz": 0.482}, "Ni1": {"Vzz_1e21_V_per_m2": -2.6, "asymmetry": 0.01, "isotope": "61Ni", "quadrupole_coupling_size_MHz": 10.2, "highest_NQR_line_MHz": 5.09}, "Ni2": {"Vzz_1e21_V_per_m2": 0.57, "asymmetry": 0.0, "isotope": "61Ni", "quadrupole_coupling_size_MHz": 2.22, "highest_NQR_line_MHz": 1.11}, "Pd": {"Vzz_1e21_V_per_m2": -9.35, "asymmetry": 0.22, "isotope": "105Pd", "quadrupole_coupling_size_MHz": 149, "highest_NQR_line_MHz": 44.3}, "B": {"Vzz_1e21_V_per_m2": -0.17, "asymmetry": 0.0, "Vzz_axis": "along c (towards a neighbouring Ni)", "isotope": "11B", "quadrupole_coupling_size_MHz": 0.167, "highest_NQR_line_MHz": 0.083}}}, "ground_state": {"method": "r²SCAN", "program": "our DFT code", "energy_above_hull_meV_per_atom": 29, "magnetic_order": "none"}, "notes_on_the_results": {"notes": ["By Löwdin's projections, B's p orbital along the axis of Vzz holds 0.99 electrons, and the two across it 1.03 each on average. These counts move charge from anions to cations, so they compare only between sites with like neighbours, and to about 0.03 electron. In our tests an imbalance of under 0.2 electron followed the gradient poorly.", "The gradient at Ni1 and Ni2 is less sure than the known error says. In our repeats of gradients over 0.3 × 10²¹ V/m² that passed our other checks, our DFT code's and VASP's sizes differed by over a quarter at 17 of 48 sites of Ni and 12 of 44 of Ir, against 4% of all others.", "At Sc, Ni1, Ni2 and Pd, a coarser mesh of k-points may change the gradient by up to a quarter, or by 0.04 × 10²¹ V/m² where it is small."]}, "run_times": {"this_property": ["Our DFT code, r²SCAN single point with electric field gradients (9 atoms, 3,388 k-points): 17 s on 16 vCPUs (AMD EPYC).", "Our DFT code, r²SCAN single point with electric field gradients (9 atoms, 1,536 k-points): 36 s on 4 vCPUs (AMD EPYC).", "Our DFT code, r²SCAN single point (9 atoms, 810 k-points): 28 s on 4 vCPUs (AMD EPYC).", "Together these used 8.8 vCPU-minutes."]}}